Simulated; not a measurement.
{"formula": "Na3CrPu2Te6", "space_group": "C2/m", "property": "orbital make-up of the electronic states", "method": {"name": "r²SCAN+rVV10, with Löwdin's projections of the states", "program": "our DFT code", "known_error": "In our tests on 61 crystals, our DFT code and VASP agreed within 0.05 eV on a centre and 1 point on a share nine times in ten, but another choice of orbitals often changes a share by 10 to 60% of itself, and typically moves a centre by 0.1 eV, or by 0.3 for an early metal's d and 0.7 for a metal's p."}, "notes": ["Our DFT code projects the states on free atoms' orbitals, made orthogonal by Löwdin's method, and our own script averages over energy, so counts and shares are approximate.", "A shell's centre is the mean energy of the middle 80% of its filled states, over all its element's atoms, and its marks are the means around their 10% and 90% points. Its count includes its share of the bonds, so a formally empty shell has one too.", "Energies are from the valence-band top, and states are counted down to −12 eV, or −17 for Cr 3d, Pu 6d, Te 5s and Te 5p. A shell may have gaps between its marks, so its centre is a mean and needn't be a level. Weight in a distant band can pull a mark far out, and the centre too.", "In reality the 5f states of Pu are much changed by spin–orbit coupling and by correlation, which are left out, so their figures are only a rough guide.", "The shares of the highest filled and the lowest empty state are means over any states that are degenerate with them. Those within 0.3 eV can differ, since a flatter band nearby can outweigh that state.", "The rest of the states lies in shells that aren't named, such as most elements' outer s, or in no orbital, as between the atoms. Most metals' empty p shells aren't projected on, so their neighbours' counts and shares take in part of that weight.", "The d shell of Pu is wide enough to take in part of the neighbours' states, so its weight in the filled states can be too high.", "These states are calculated without spin–orbit coupling, which would split Te 5p, and could mix or swap the make-up of the band edges.", "The remaining notes are on the crystal's structure and ground state.", "A partly filled 5f shell has several states in r²SCAN, and a calculation can end in one that is up to 0.1 eV per atom above the lowest, with another gap and another ranking of the magnetic orders. In our tests, r²SCAN's volumes for metals with moments on plutonium ran from 6% too small to 10% too large.", "The ground state's moments on plutonium are the spins alone, without the orbital moments that spin–orbit coupling brings. The real moments on plutonium, and their order, may be quite different, and in many such metals they vanish.", "r²SCAN+rVV10 can choose the wrong magnetic order, or give one to a crystal that really has none."], "caution": "The crystal's structure or ground state is in some doubt; see the notes after the results.", "structure": {"cell": {"a": 7.519, "b": 13.228, "c": 7.763, "beta": 109.35}, "sites": [["Na", "2a", 0, 0, 0], ["Na", "4g", 0, 0.3252, 0], ["Cr", "2d", 0, 0.5, 0.5], ["Pu", "4h", 0, 0.1647, 0.5], ["Te", "4i", 0.2721, 0, 0.7299], ["Te", "8j", 0.2274, 0.3475, 0.7263]], "relaxed_in": "r²SCAN+rVV10", "starting_structure": "a calculated one from the Alexandria database"}, "values": {"filled_shells": {"Cr 3d": {"electrons_per_atom": 4.7, "centre_eV": -2.55, "lower_mark_eV": -3.8, "upper_mark_eV": -1.7}, "Pu 6d": {"electrons_per_atom": 2.1, "centre_eV": null, "lower_mark_eV": null, "upper_mark_eV": -1.6}, "Pu 5f": {"electrons_per_atom": 5.4, "centre_eV": -1.15, "lower_mark_eV": -2.1, "upper_mark_eV": -0.6}, "Te 5s": {"electrons_per_atom": 1.7, "centre_eV": -10.97, "lower_mark_eV": -11.5, "upper_mark_eV": -9.8}, "Te 5p": {"electrons_per_atom": 4.6, "centre_eV": -2.55, "lower_mark_eV": -3.9, "upper_mark_eV": -1.3}}, "shares_within_0.3_eV_of_the_valence_band_top_percent": {"Te 5p": 59, "Pu 5f": 30, "Pu 6d": 5, "Cr 3d": 3, "Te 5s": 1, "the rest": 3}, "shares_within_0.3_eV_of_the_conduction_band_bottom_percent": {"Pu 5f": 69, "Te 5p": 13, "Cr 3d": 11, "Pu 6d": 4, "Te 5s": 1, "the rest": 2}, "shares_of_the_highest_filled_state_percent": {"Te 5p": 70, "Pu 5f": 25, "Pu 6d": 2, "the rest": 2}, "shares_of_the_lowest_empty_state_percent": {"Pu 5f": 52, "Cr 3d": 24, "Te 5p": 15, "Te 5s": 3, "Pu 6d": 3, "the rest": 2}, "other_spins_edge_below_the_valence_band_top_eV": 0.81, "other_spins_edge_above_the_conduction_band_bottom_eV": 1.22, "top_and_bottom_have_opposite_spins": false}, "ground_state": {"method": "r²SCAN+rVV10", "program": "our DFT code", "energy_above_hull_meV_per_atom": 41, "magnetic_order": "ferromagnetic", "kind_of_order_is_decided_in_this_method": false}, "notes_on_the_results": {"notes": ["Part of Pu 6d lies far down, among the s bands, which pull its lower mark down to −11.0 eV, and can pull its centre too, which comes out at −4.10 eV, so neither is given as a value.", "The remaining notes are on the crystal's structure and ground state.", "The magnetic order is undecided, since the lowest states are too close to rank with confidence.", "Calculated moments can open a gap as narrow as this crystal's in one that is really a metal, as r²SCAN's do in TaSe₂, though a real gap may also be wider."]}, "run_times": {"this_property": ["Our DFT code, r²SCAN+rVV10 single point with density of states (12 atoms, 180 k-points, 648-point k-mesh for the density of states, spin-polarised): 3.0 min on 16 vCPUs (Intel Xeon)."]}}